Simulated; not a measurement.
{"formula": "ScZrRuRh", "space_group": "F-43m", "property": "optical response and colour of a metal", "method": {"name": "r²SCAN", "program": "dft", "known_error": "In our tests on 21 metals, its reflectance near 633 nm missed the measured one by 4 percentage points in the median, but by 19 to 28 in copper, TiN and AuAl₂, and in an earlier test by 38 in VN."}, "notes": ["The spectrum is that of independent particles, without local fields or spin–orbit coupling. The free electrons' damping isn't calculated, but taken as 0.1 eV. The transitions between bands are smeared by 0.1 eV, and their lifetimes, which would smooth peaks and dips, are left out.", "A reflectance is a flat surface's at normal incidence, and the colour is that of its mirror reflection in daylight. They and ε are means over polarisations. The film is free-standing and has that mean ε, and the sunlight is AM1.5G. The sphere is far smaller than the wavelength, and a value for a range is a mean over photon energy. The dip is the lowest clear local minimum from 390 to 750 nm, and its place is only rough.", "The lowest plasmon is taken as the first energy at which ε₁ rises through zero with an ε₂ under 2, or under 5 if that zero is sharp. The strongest peak of energy loss can lie far higher. Over 8 eV ε₁ often grazes zero, so the plasmon can be many eV wide, and another zero could have counted. Its energy hasn't been tested against measurement."], "structure": {"cell": {"a": 6.472}, "sites": [["Sc", "4a", 0, 0, 0], ["Zr", "4b", 0.5, 0.5, 0.5], ["Ru", "4c", 0.25, 0.25, 0.25], ["Rh", "4d", 0.75, 0.75, 0.75]], "relaxed_in": "r²SCAN", "starting_structure": "a calculated one from the Alexandria database"}, "values": {"unscreened_plasma_energy_of_free_electrons_eV": 3.79, "lowest_plasmon_eV": 12.49, "interband_onset_eV": null, "reflectance_percent": {"450 nm": 40, "550 nm": 46, "633 nm": 49, "650 nm": 50}, "permittivity_at_633_nm": {"ε1": 0.15, "ε2": 16}, "dip_in_reflectance": {"wavelength_nm": 420, "reflectance_percent": 39}, "interband_ε2": {"0.5 eV": 59, "0.75 eV": 59, "1 eV": 49, "1.25 eV": 37, "1.5 eV": 27, "2 eV": 15, "3 eV": 12, "5 eV": 14}, "colour_CIELAB": {"L*": 74, "a*": 0, "b*": 7, "C*": 7}, "sunlight_absorbed_by_an_opaque_piece_percent": 43, "daylight_through_a_10_nm_film_percent": 30, "absorption_of_a_small_sphere_in_water_um2_per_um3": {"400 to 700 nm": 15, "700 to 1350 nm": 4.9}, "mean_interband_ε2_from_800_to_2500_nm": 46}, "ground_state": {"method": "r²SCAN", "program": "dft", "energy_above_hull_meV_per_atom": 36, "magnetic_order": "none"}, "notes_on_the_results": {"notes": ["The mean ε₁ first rises through zero at 0.58 eV, but with an ε₂ of 67 that is too damped to count as a plasmon. The lowest zero that is sharp, or has little loss, is the plasmon at 12.49 eV.", "Up to 8 eV, the mean ε₂ of the transitions between bands has a local peak of 23 at 4.0 eV. It is already over 1 at 0.3 eV, the lowest energy that is looked at, so no onset is given. A clear window, in which it stays under 1 just above the plasmon, is looked for only where the plasmon lies under 5 eV.", "Between 0.5 and 5 eV, a small sphere of it in water absorbs with its most prominent peak at 2.56 eV, where its cross-section for each volume is 17 μm² per μm³ and ε is 3.1 + 12i. By 5 eV that cross-section has risen further, to 38. The sphere's plasmon needs ε₁ near −3.5 and a small ε₂."]}, "run_times": {"this_property": ["r²SCAN single point with independent-particle optics (4 atoms, 1,024 k-points, 71 bands, k·p interpolation between the k-points): 47 s on 4 vCPUs (Intel Xeon)."]}}